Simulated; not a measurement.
{"formula": "LaGa2Al", "space_group": "Cmcm", "property": "electric field gradients and quadrupole couplings", "method": {"name": "r²SCAN", "program": "dft", "known_error": "In our tests on 74 crystals, 83 quadrupole couplings of various elements lay typically 10% from the measured ones, and within 25% four times in five, though small ones can be far off."}, "notes": ["The gradients are for atoms at rest. Vzz is the tensor's principal value of largest size. A coupling is the size of eQVzz/h, for the isotope's tabulated quadrupole moment Q (Stone, IAEA, INDC(NDS)-0833, 2021)."], "caution": "Some of these results are doubtful; see the notes after them.", "structure": {"cell": {"a": 6.719, "b": 11.576, "c": 4.496}, "sites": [["La", "4c", 0, 0.1659, 0.25], ["Ga", "8g", 0.2079, 0.4266, 0.25], ["Al", "4c", 0, 0.6277, 0.25]], "relaxed_in": "r²SCAN", "starting_structure": "a calculated one from the Open Quantum Materials Database"}, "values": {"sites": {"La": {"Vzz_1e21_V_per_m2": -2.13, "asymmetry": 0.75, "isotope": "139La", "quadrupole_coupling_size_MHz": 10.6, "highest_NQR_line_MHz": 2.14}, "Ga": {"Vzz_1e21_V_per_m2": -1.65, "asymmetry": 0.35, "isotope": "69Ga", "quadrupole_coupling_size_MHz": 6.81, "highest_NQR_line_MHz": 3.48}, "Al": {"Vzz_1e21_V_per_m2": -0.25, "asymmetry": 0.93, "Vzz_axis": "along b", "isotope": "27Al", "quadrupole_coupling_size_MHz": 0.888, "highest_NQR_line_MHz": 0.238}}}, "ground_state": {"method": "r²SCAN", "program": "dft", "energy_above_hull_meV_per_atom": 62, "magnetic_order": "none"}, "notes_on_the_results": {"notes": ["By Löwdin's projections, Al's p orbital along the axis of Vzz holds 0.69 electrons, and the two across it 0.65 each on average. These counts move charge from anions to cations, so they compare only between sites with like neighbours, and to about 0.03 electron. In our tests an imbalance of under 0.2 electron followed the gradient poorly.", "At La and Ga, a coarser mesh of k-points may change the gradient by up to a quarter, or by 0.04 × 10²¹ V/m² where it is small.", "Where the asymmetry is near 1, Vzz's sign and axis say little.", "The remaining notes are on the crystal's structure and ground state.", "The crystal lies 62 meV per atom above another structure of this formula, one built by analogy with a form of LaZn₂Al, in space group C2/m."]}, "run_times": {"this_property": ["r²SCAN single point with electric field gradients, 2 runs (8 atoms): 10 s (1,080 k-points) and 15 s (2,304 k-points) on 16 vCPUs (AMD EPYC).", "r²SCAN single point (8 atoms, 480 k-points): 26 s on 4 vCPUs (Intel Xeon).", "Together these used 8.4 vCPU-minutes."]}}